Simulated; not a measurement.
{"material": "amorphous SiO₂/largely crystalline HfO₂ with an oxide layer of Al, at 10.9×10¹⁴ cations/cm²", "family": "thinner and thicker dipole layers between amorphous silica and largely crystalline hafnia", "design": {"dopant": "Al", "codopant": null, "share": 50, "cations": 12}, "added_cations_1e14_per_cm2": {"Al": 10.88}, "method": "Learned potentials made this structure. NEP89 quenched the two films, and PET-MAD relaxed them, and then, with every mass set to 25 u, melted the middle of the stack at 5000 K, held it at 3200 K for 4.5 ps, cooled it to 1400 K in 9 ps and then to 100 K, and relaxed it. r²SCAN at 500 eV (PAW, Γ point, dipole correction) then relaxed it for up to 12 steps, towards 0.12 eV/Å. Atoms tagged 0 stayed where the potentials put them, and those tagged 2 moved as one body. The undoped stacks' and crystalline oxides' values were calculated beforehand in the DFT code, with the same PAW files. A threshold shift is the vacuum step of a blank, which is the same stack with a layer of HfO₂, less this stack's. The blank's layer has as many cations as this one. What HSE06 adds to the blank is taken from a blank with eight. No cell was tested for whether bonds still join the silica to the hafnia.", "check_against_measurements": "At this dose the method failed its check. With La, Al and Y, mean shifts from the blank were 0.37 V off, where predicting no shift gives 0.29, though the three came out in the measured order. From the stack with no layer, which wasn't the check's zero, they were 0.20 V off. The measured values were interpolated or scaled from other doses, and the other elements and quantities are unchecked at this one. Measured with Al alone, in other stacks: +40 mV for each 10¹⁴/cm² (Suarez-Segovia et al., IEEE Electron Device Letters), and +0.12 V for 0.56 nm of its oxide (Zheng et al., IEEE Transactions on Electron Devices, 2022).", "limits": "There is no silicon channel, gate metal or fixed charge, and the layer was put at the interface by hand. The potentials have no explicit long-range electrostatics. PET-MAD's energies favour large dipoles more than r²SCAN's do, so it probably exaggerates differences between layers. The slab's free faces can set its gap. The melt's height is fixed by an assumed volume for each oxide, which the added thickness mostly repeats.", "note": "This is one small glass. Its step scatters from glass to glass by 0.6 to 1.2 V, depending on the layer, so only the mean of many is a prediction. A state's shares are as the DFT code divides it among the atoms, and another division would give other shares.", "zero_of_the_shifts": "The blank only adds HfO₂ to HfO₂, which should shift nothing, yet its vacuum step lies 0.41 ± 0.05 V from that of the stack with no layer, for an unknown cause. So the zero of these shifts is unsure by about that much, and those from the blank were mostly more negative than the measured ones.", "threshold_shift_of_all_cells_V": {"mean": 0.295, "standard_error": 0.088, "cells": 125, "mean_from_the_stack_with_no_layer": 0.718}, "r2SCAN": {"vacuum_step_hafnia_less_silica_eV": -1.801, "slab_gap_eV": 3.991, "highest_filled_state_shares": {"O": 0.95, "Si": 0.0, "Hf": 0.01, "Al": 0.04}, "lowest_empty_state_shares": {"O": 0.39, "Si": 0.0, "Hf": 0.61, "Al": 0.0}, "threshold_shift_V": 0.251, "largest_force_left_eV_per_angstrom": 0.104, "dopants": {"Al": {"effective_coordination_number": 4.2, "oxygen_bond_angstrom": 1.808, "share_of_its_oxygens_on_Si": 0.39, "share_of_its_oxygens_on_Hf": 0.48}}, "Si_O_Si_bridges": 41, "oxygens_on_one_Si": 14, "O_O_bonds": 0}, "structure_from_the_learned_potentials": {"cell_angstrom": [10.5, 10.5, 29.0], "elements": "O Si Si O O O Si O O O O Si O Si Si O Si Si O O O Si Si O O O O O O O O O Si O O O Si Si O O O Si O O O O Si O Si O Si O O O O Si O O Si Si O O Si Si O O Si O Si O O O Hf O O Hf O O Hf O O O Hf Hf Hf O O Hf O O Hf O O Hf O O O Hf O O O O O O Hf Hf O O O O O O O O O O O Hf Hf O O O O O O Hf Hf O O Hf O O Hf Hf Hf O O O O Hf O Hf Hf Hf O O Al O O O Al Al Al O O Al Al Al Al O O O O Al Al O O O Al Al O O O O", "tags": "110111100111101011111011101101111001010000000011000001100111110010010000122122112221122122111222111111122111211212221221112122122211222221111221111111111111111111111111111111", "positions_angstrom": [[1.348, 2.461, 9.588], [1.657, 7.976, 9.224], [0.545, 3.571, 8.733], [0.506, 2.908, 12.048], [0.008, 4.644, 9.853], [6.9, 1.641, 14.397], [4.621, 2.112, 11.563], [4.433, 6.752, 5.146], [5.133, 9.379, 5.642], [5.387, 9.694, 10.498], [4.847, 5.495, 9.367], [10.038, 6.106, 10.363], [7.365, 0.367, 12.195], [8.955, 9.348, 6.783], [5.139, 8.516, 14.784], [5.259, 4.156, 5.202], [8.54, 9.687, 12.187], [4.824, 9.734, 12.054], [1.384, 0.01, 15.089], [4.894, 1.678, 10.013], [3.506, 4.894, 15.919], [8.358, 6.497, 8.036], [1.908, 9.513, 11.621], [3.379, 3.015, 11.872], [3.334, 9.201, 12.259], [4.256, 7.725, 7.583], [8.637, 6.418, 9.63], [10.058, 6.217, 12.017], [6.817, 6.023, 7.96], [3.964, 9.262, 15.633], [8.776, 9.382, 10.589], [5.471, 8.806, 13.23], [5.744, 0.412, 9.403], [9.848, 2.943, 7.759], [9.446, 10.3, 7.997], [1.617, 6.652, 14.519], [4.066, 5.213, 5.58], [0.646, 1.737, 10.894], [5.896, 3.523, 7.612], [5.955, 1.586, 5.687], [10.474, 4.151, 5.469], [6.244, 3.152, 6.066], [1.408, 8.662, 7.82], [2.59, 8.597, 5.579], [10.284, 9.016, 5.857], [8.441, 7.936, 7.356], [4.93, 5.625, 16.111], [9.754, 1.236, 10.252], [6.064, 0.06, 6.3], [7.864, 3.404, 5.88], [1.165, 8.214, 6.286], [2.559, 4.74, 5.132], [1.379, 4.453, 7.636], [7.34, 0.696, 9.372], [1.553, 0.599, 11.587], [1.242, 4.994, 6.084], [0.971, 6.608, 6.115], [2.57, 6.66, 9.206], [7.222, 1.839, 12.855], [8.846, 0.125, 9.504], [4.712, 0.792, 12.497], [6.998, 4.124, 9.891], [9.262, 3.897, 6.544], [3.867, 6.323, 8.373], [2.17, 9.219, 10.058], [5.434, 0.229, 7.8], [4.122, 8.143, 5.985], [0.338, 7.39, 9.869], [6.134, 4.733, 8.674], [9.126, 5.378, 7.186], [7.634, 10.082, 6.143], [3.843, 5.244, 7.179], [3.758, 2.273, 18.482], [5.582, 7.771, 22.051], [5.58, 10.494, 21.857], [0.362, 2.404, 18.649], [9.081, 7.77, 22.049], [7.333, 5.284, 23.812], [8.068, 1.243, 15.907], [7.13, 6.474, 20.073], [9.084, 10.494, 21.858], [0.331, 2.844, 23.862], [9.081, 3.992, 23.439], [9.121, 5.035, 19.762], [7.427, 2.397, 18.611], [3.83, 5.285, 23.812], [9.079, 2.52, 22.049], [8.263, 5.063, 16.064], [3.83, 8.093, 23.864], [7.331, 2.843, 23.868], [9.104, 10.312, 19.67], [7.305, 3.926, 20.037], [4.942, 6.974, 15.178], [9.083, 9.241, 23.441], [0.332, 8.093, 23.864], [0.332, 0.035, 23.815], [7.974, 3.108, 16.586], [2.117, 4.984, 19.712], [9.199, 3.441, 18.567], [4.041, 6.515, 20.189], [5.54, 3.18, 18.361], [8.507, 5.815, 18.005], [9.285, 1.046, 18.036], [0.33, 5.285, 23.812], [2.082, 3.991, 23.439], [7.132, 7.41, 18.196], [3.793, 3.89, 20.003], [4.038, 0.628, 17.271], [7.331, 0.034, 23.815], [1.646, 0.78, 18.041], [3.568, 1.153, 20.099], [9.083, 5.244, 21.855], [9.762, 1.916, 14.738], [2.082, 10.493, 21.858], [5.582, 5.245, 21.856], [5.582, 2.52, 22.052], [8.204, 8.881, 18.74], [5.582, 3.991, 23.439], [7.331, 6.656, 22.339], [5.119, 6.039, 17.814], [7.574, 1.124, 20.153], [0.352, 1.143, 20.23], [2.082, 2.519, 22.05], [0.353, 9.106, 19.613], [3.831, 2.844, 23.865], [3.831, 1.404, 22.34], [5.54, 4.892, 19.77], [7.332, 8.092, 23.866], [2.08, 5.244, 21.856], [2.082, 9.24, 23.44], [0.331, 6.459, 19.942], [2.761, 8.814, 18.703], [0.33, 6.655, 22.338], [5.582, 9.241, 23.441], [0.33, 1.405, 22.339], [2.081, 7.771, 22.048], [3.831, 0.035, 23.816], [2.358, 6.437, 18.314], [9.487, 7.276, 14.686], [2.007, 10.314, 19.826], [0.883, 8.267, 16.94], [7.33, 1.405, 22.341], [3.831, 6.656, 22.338], [2.311, 9.897, 16.612], [9.036, 9.969, 15.415], [6.049, 2.826, 12.112], [10.326, 0.253, 14.42], [0.453, 3.903, 20.087], [2.148, 5.553, 12.021], [8.1, 8.389, 13.106], [8.129, 8.482, 15.039], [9.997, 3.302, 13.62], [2.027, 3.913, 12.462], [2.091, 3.406, 18.162], [6.714, 0.757, 17.356], [3.947, 7.387, 18.613], [7.236, 4.192, 11.595], [1.06, 7.686, 18.694], [8.716, 6.392, 13.196], [5.341, 8.548, 18.08], [6.415, 9.287, 15.535], [0.978, 8.462, 12.373], [9.11, 4.771, 14.243], [5.444, 10.035, 17.016], [0.381, 7.054, 15.731], [7.37, 5.674, 12.399], [1.312, 3.854, 14.129], [7.589, 7.181, 16.21], [1.264, 6.797, 12.774], [1.819, 5.014, 15.365], [9.798, 10.441, 12.823], [8.389, 2.94, 12.485], [0.374, 5.409, 16.395], [6.296, 4.863, 15.776]]}, "structure_after_r2SCAN": {"cell_angstrom": [10.5, 10.5, 29.0], "elements": "O Si Si O O O Si O O O O Si O Si Si O Si Si O O O Si Si O O O O O O O O O Si O O O Si Si O O O Si O O O O Si O Si O Si O O O O Si O O Si Si O O Si Si O O Si O Si O O O Hf O O Hf O O Hf O O O Hf Hf Hf O O Hf O O Hf O O Hf O O O Hf O O O O O O Hf Hf O O O O O O O O O O O Hf Hf O O O O O O Hf Hf O O Hf O O Hf Hf Hf O O O O Hf O Hf Hf Hf O O Al O O O Al Al Al O O Al Al Al Al O O O O Al Al O O O Al Al O O O O", "tags": "110111100111101011111011101101111001010000000011000001100111110010010000122122112221122122111222111111122111211212221221112122122211222221111221111111111111111111111111111111", "positions_angstrom": [[1.402, 2.482, 9.556], [1.69, 7.987, 9.213], [0.545, 3.571, 8.733], [0.603, 2.949, 12.004], [0.016, 4.652, 9.849], [7.026, 1.732, 14.339], [4.706, 2.196, 11.524], [4.433, 6.752, 5.146], [5.133, 9.379, 5.642], [5.44, 9.774, 10.447], [4.849, 5.496, 9.368], [10.075, 6.134, 10.325], [7.443, 0.469, 12.127], [8.955, 9.348, 6.783], [5.297, 8.679, 14.682], [5.259, 4.156, 5.202], [8.604, 9.782, 12.118], [4.886, 9.821, 11.991], [1.562, 0.183, 14.86], [4.961, 1.765, 9.976], [3.689, 5.022, 15.801], [8.358, 6.497, 8.036], [1.994, 9.554, 11.585], [3.475, 3.106, 11.83], [3.414, 9.26, 12.248], [4.256, 7.725, 7.583], [8.658, 6.435, 9.627], [10.146, 6.268, 11.972], [6.817, 6.023, 7.96], [4.117, 9.432, 15.509], [8.795, 9.438, 10.534], [5.614, 8.922, 13.124], [5.79, 0.489, 9.367], [9.848, 2.943, 7.759], [9.446, 10.3, 7.997], [1.774, 6.754, 14.413], [4.066, 5.213, 5.58], [0.706, 1.765, 10.858], [5.896, 3.523, 7.612], [5.955, 1.586, 5.687], [10.474, 4.151, 5.469], [6.244, 3.152, 6.066], [1.408, 8.662, 7.82], [2.59, 8.597, 5.579], [10.284, 9.016, 5.857], [8.441, 7.936, 7.356], [5.096, 5.796, 15.975], [9.801, 1.285, 10.225], [6.064, 0.06, 6.3], [7.864, 3.404, 5.88], [1.165, 8.214, 6.286], [2.559, 4.74, 5.132], [1.379, 4.453, 7.636], [7.38, 0.793, 9.328], [1.639, 0.638, 11.529], [1.242, 4.994, 6.084], [0.971, 6.608, 6.115], [2.562, 6.645, 9.192], [7.325, 1.939, 12.796], [8.87, 0.191, 9.471], [4.761, 0.872, 12.449], [7.027, 4.147, 9.876], [9.262, 3.897, 6.544], [3.867, 6.323, 8.373], [2.263, 9.213, 10.036], [5.434, 0.229, 7.8], [4.122, 8.143, 5.985], [0.35, 7.435, 9.844], [6.134, 4.733, 8.674], [9.126, 5.378, 7.186], [7.634, 10.082, 6.143], [3.843, 5.244, 7.179], [3.957, 2.559, 18.237], [5.792, 8.071, 21.828], [5.791, 10.794, 21.635], [0.55, 2.69, 18.417], [9.292, 8.07, 21.827], [7.544, 5.585, 23.59], [8.254, 1.373, 15.815], [7.325, 6.756, 19.878], [9.294, 10.794, 21.635], [0.541, 3.144, 23.64], [9.292, 4.292, 23.216], [9.324, 5.298, 19.56], [7.601, 2.666, 18.437], [4.041, 5.585, 23.59], [9.29, 2.82, 21.827], [8.407, 5.234, 15.948], [4.041, 8.393, 23.642], [7.542, 3.143, 23.645], [9.306, 10.575, 19.46], [7.502, 4.205, 19.848], [5.064, 7.137, 15.046], [9.293, 9.541, 23.218], [0.543, 8.393, 23.641], [0.543, 0.336, 23.592], [8.153, 3.274, 16.421], [2.319, 5.254, 19.488], [9.376, 3.707, 18.374], [4.24, 6.801, 19.985], [5.734, 3.46, 18.164], [8.699, 6.093, 17.83], [9.478, 1.293, 17.827], [0.541, 5.586, 23.59], [2.293, 4.291, 23.216], [7.304, 7.677, 18.021], [3.986, 4.169, 19.79], [4.208, 0.897, 17.044], [7.542, 0.334, 23.592], [1.82, 1.052, 17.81], [3.766, 1.449, 19.858], [9.294, 5.545, 21.632], [9.912, 2.028, 14.628], [2.293, 10.794, 21.635], [5.793, 5.545, 21.634], [5.793, 2.82, 21.829], [8.398, 9.151, 18.523], [5.793, 4.292, 23.217], [7.542, 6.956, 22.116], [5.301, 6.276, 17.643], [7.787, 1.39, 19.959], [0.554, 1.438, 20.006], [2.293, 2.819, 21.827], [0.554, 9.39, 19.412], [4.042, 3.144, 23.642], [4.042, 1.705, 22.118], [5.734, 5.159, 19.576], [7.543, 8.393, 23.644], [2.291, 5.545, 21.633], [2.292, 9.541, 23.217], [0.544, 6.746, 19.748], [2.944, 9.092, 18.51], [0.541, 6.955, 22.115], [5.793, 9.541, 23.218], [0.541, 1.705, 22.117], [2.292, 8.071, 21.825], [4.042, 0.335, 23.593], [2.562, 6.722, 18.106], [9.622, 7.363, 14.614], [2.203, 10.617, 19.606], [1.044, 8.484, 16.757], [7.541, 1.705, 22.118], [4.042, 6.956, 22.116], [2.468, 10.135, 16.415], [9.212, 10.087, 15.312], [6.126, 2.903, 12.086], [10.466, 0.374, 14.28], [0.656, 4.182, 19.86], [2.216, 5.616, 11.912], [8.21, 8.484, 13.05], [8.285, 8.624, 14.927], [10.109, 3.419, 13.531], [2.117, 3.99, 12.385], [2.288, 3.679, 17.942], [6.869, 0.972, 17.253], [4.133, 7.662, 18.414], [7.299, 4.282, 11.564], [1.26, 7.965, 18.512], [8.813, 6.493, 13.13], [5.512, 8.809, 17.931], [6.566, 9.483, 15.415], [1.045, 8.521, 12.333], [9.246, 4.881, 14.156], [5.6, 10.284, 16.857], [0.553, 7.194, 15.621], [7.465, 5.772, 12.348], [1.427, 3.974, 14.057], [7.662, 7.357, 16.046], [1.352, 6.851, 12.684], [1.99, 5.139, 15.274], [9.877, 10.537, 12.716], [8.479, 3.052, 12.424], [0.567, 5.562, 16.315], [6.449, 5.023, 15.634]]}, "run_times": ["melt and quench of 2 cells with the learned potential PET-MAD, 64 runs (174 atoms): 3,056 to 6,190 s each on 4 vCPUs (AMD EPYC).", "r²SCAN relaxation, 128 runs (174 atoms): 103 to 1,002 s each on 16 vCPUs (AMD EPYC, Intel Xeon).", "HSE06 single point, 4 runs (174 atoms): 357 to 930 s each on 16 vCPUs (AMD EPYC, Intel Xeon)."]}